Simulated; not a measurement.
{"formula": "CsKMgCl4", "space_group": "P2_1/m", "property": "refractive index and optical absorption", "method": {"name": "r²SCAN+rVV10 by independent particles, moved to HSE06's gap, without excitons, local fields, phonons or spin–orbit coupling", "program": "dft", "known_error": "In our tests on 54 crystals with direct gaps over 1.2 eV, it missed the refractive index measured below the gap by 3% on average, while Abbe numbers were about a quarter too high, and absorption near the edge was often only half the measured."}, "notes": ["The onsets rest on HSE06's gap, which is too narrow in such halides, and leave out excitons, which lower a real edge and so take back part of that error. In our tests on five, that gap lay from 1.5 eV under the measured edge of absorption to 0.3 above it.", "The remaining notes are on the crystal's structure and ground state.", "The gap of a halide in r²SCAN+rVV10 is typically 25 to 35% too narrow, by our tests."], "caution": "The crystal's structure or ground state is in some doubt; see the notes after the results.", "values": {"refractive_index_at_long_wavelengths": 1.6, "electronic_permittivity": 2.56, "refractive_index_at_589_nm": 1.62, "refractive_index_at_589_nm_by_polarisation": {"along b": 1.61, "nearly perpendicular to the bc plane": 1.62, "at 8° from c": 1.62}, "birefringence_at_long_wavelengths": 0.011, "birefringence_at_589_nm": 0.011, "abbe_number": 51, "onset_of_direct_absorption_at_1_per_μm_eV": 6.72, "onset_above_band_gap_eV": 0.33, "onset_of_direct_absorption_at_10_per_μm_eV": 7.51, "direct_absorption_at_589_nm_per_μm": 0, "efficiency_of_an_ideal_solar_cell_0.5_μm_thick_by_direct_absorption_percent": 0.0}, "structure": {"cell": {"a": 6.472, "b": 7.179, "c": 9.982, "beta": 113.12}, "sites": [["Cs", "2e", 0.142, 0.25, 0.4035], ["K", "2e", 0.3142, 0.25, 0.9777], ["Mg", "2e", 0.6751, 0.25, 0.786], ["Cl", "2e", 0.9108, 0.25, 0.6641], ["Cl", "2e", 0.8689, 0.25, 0.0382], ["Cl", "4f", 0.5545, 0.4906, 0.2656]], "relaxed_in": "r²SCAN+rVV10", "starting_structure": "a calculated one from the Alexandria database"}, "ground_state": {"method": "r²SCAN+rVV10", "program": "dft", "energy_above_hull_meV_per_atom": 55, "magnetic_order": "none"}, "notes_on_the_results": {"notes": ["Every transition is moved up by 0.71 eV, which makes the least direct gap 6.42 eV, as in HSE06. The band gap in HSE06 is 6.39 eV, and without phonons nothing is absorbed between the two.", "The transition across r²SCAN+rVV10's least direct gap, at Γ, is allowed: its Kane energy 2|p|²/m is 1.17 eV, as a mean over polarisations.", "Some polarisation reaches 1 per μm at 6.46 eV, and at 6.90 eV all of them do, a spread of 0.44 eV. The first polarisation lies along b and the last at 4° from c, 90° apart.", "Up to 13 eV, the mean ε₂, smoothed by 0.1 eV, has peaks of 3.7 at 8.9 eV and 3.3 at 10.7 eV.", "The remaining notes are on the crystal's structure and ground state.", "The crystal's relaxation moved far from the starting structure."]}, "run_times": {"this_property": ["HSE06 single point with band energies (14 atoms, 12 k-points, bands at 6 k-points): 20 s on 16 vCPUs (Intel Xeon).", "r²SCAN+rVV10 single point with independent-particle optics (14 atoms, 40 k-points, 137 bands, k·p interpolation between the k-points): 2.0 min on 4 vCPUs (Intel Xeon).", "r²SCAN+rVV10 single point with independent-particle optics (14 atoms, 40 k-points, 1 k-point for the optics, 46 empty bands): 52 s on 4 vCPUs (Intel Xeon).", "Together these used 17 vCPU-minutes."]}}